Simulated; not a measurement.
{"material": "amorphous Zr₈₉Ti₁₁ oxide", "nominal_atomic_percent": {"O": 66.67, "Ti": 3.67, "Zr": 29.67}, "how_its_cells_were_made": "The learned potential PET-MAD-S 1.6 cooled 6 melts of about 100 atoms (starting temperature 3400 to 4200 K) at 75 to 92 K/ps, with its pressure corrected to DFT's, to 45% of their starting temperature, and then to 300 K in a few ps. VASP, in r²SCAN+rVV10 without spin, then relaxed each glass's atoms and volume at 0 K. Springs kept the hot anions from pairing. So fast a quench leaves more disorder than a real glass has, and the composition may really crystallise or unmix.", "cell": "Number 1 of 6. One cell's values scatter about the glass's.", "atoms_in_the_cell": {"O": 68, "Ti": 4, "Zr": 30}, "structure": {"method": "A learned potential's quench, last relaxed in r²SCAN+rVV10 by our DFT code.", "cubic_cell_side_angstrom": 10.757, "positions_angstrom": {"O": [[7.17, 2.05, 3.34], [1.5, 0.34, 0.65], [3.86, 10.23, 0.39], [1.09, 9.58, 6.67], [3.26, 9.53, 8.14], [3.43, 5.54, 0.13], [10.28, 6.16, 1.84], [1.75, 0.29, 3.52], [0.28, 8.99, 4.21], [7.65, 3.02, 9.14], [2.48, 7.4, 6.65], [6.71, 5.68, 1.01], [6.2, 3.36, 7.09], [5.92, 8.3, 10.68], [1.57, 6.42, 4.24], [1.77, 5.01, 2.11], [10.45, 4.11, 3.63], [0.15, 3.24, 8.43], [1.99, 1.5, 5.66], [2.1, 1.47, 8.29], [0.41, 4.53, 5.97], [4.8, 0.79, 8.13], [6.34, 8.25, 5.43], [9.05, 4.58, 7.45], [0.94, 6.97, 9.96], [9.71, 6.8, 4.73], [3.8, 3.54, 7.89], [8.31, 6.2, 9.31], [8.28, 9.02, 3.45], [6.5, 2.44, 0.81], [8.54, 3.87, 1.34], [6.34, 10.26, 2.13], [9.74, 0.89, 3.99], [4.12, 2.35, 10.66], [10.26, 2.09, 0.84], [9.62, 1.13, 9.25], [5.6, 7.65, 2.92], [8.4, 9.56, 8.8], [10.35, 1.05, 6.85], [5.89, 3.99, 4.52], [4.76, 4.96, 2.26], [5.9, 8.83, 7.89], [4.48, 1.66, 5.37], [3.18, 7.88, 1.5], [4.44, 2.34, 2.56], [1.97, 5.1, 8.35], [7.82, 5.29, 3.48], [4.1, 9.59, 5.55], [0.02, 7.16, 7.57], [4.57, 6.29, 5.19], [8.53, 0.19, 1.0], [1.62, 3.2, 0.27], [10.24, 4.8, 10.51], [6.8, 10.74, 4.84], [5.09, 5.89, 7.55], [0.7, 8.52, 1.74], [8.64, 7.96, 0.99], [7.36, 5.79, 6.13], [2.13, 2.95, 3.15], [4.02, 10.69, 2.97], [6.26, 0.27, 10.19], [5.5, 4.57, 9.51], [0.56, 9.78, 9.19], [2.78, 4.03, 5.47], [7.51, 0.97, 7.07], [8.5, 2.93, 5.59], [3.67, 7.32, 8.99], [9.29, 9.46, 6.41]], "Ti": [[10.04, 10.27, 8.03], [3.77, 5.41, 9.0], [1.43, 4.64, 4.24], [3.11, 1.56, 3.91]], "Zr": [[3.29, 3.68, 1.41], [9.18, 4.83, 5.22], [5.45, 2.51, 9.13], [6.64, 2.05, 5.37], [1.81, 3.24, 7.22], [0.37, 0.11, 5.11], [8.61, 5.95, 0.52], [9.81, 7.9, 2.94], [10.75, 3.87, 1.59], [4.98, 6.77, 1.14], [0.66, 7.62, 5.65], [8.19, 0.23, 3.05], [0.9, 1.56, 10.02], [5.47, 9.47, 3.87], [10.65, 5.39, 8.65], [9.04, 2.45, 7.56], [5.1, 0.87, 1.27], [6.6, 3.88, 2.42], [7.08, 5.12, 8.11], [1.52, 6.76, 1.08], [6.43, 6.41, 4.44], [2.28, 9.86, 1.86], [3.32, 0.36, 6.85], [1.68, 8.18, 8.46], [7.38, 9.71, 6.72], [4.64, 4.4, 6.05], [8.41, 2.09, 0.11], [4.43, 7.81, 6.74], [7.7, 9.4, 10.71], [4.82, 9.68, 9.45]]}}, "density": {"method": "The volume that VASP's r²SCAN+rVV10 gave after the learned potential's quench.", "known_error": "It was 4% from the measured density (root mean square) in 45 oxide glasses and dense films.", "g_per_cm3": 5.36}, "thermal_conductivity": {"method": "Calculated by the harmonic theory of Allen and Feldman, in r²SCAN+rVV10 without spin, by our plane-wave PAW DFT code. That relaxed the cell's atoms again at its volume, to 0.003 eV/Å, and found its force constants by perturbation theory, at 500 eV and Γ. They were interpolated to 4×4×4 wavevectors, with the long-ranged forces of the Born charges. A mode's diffusivity sums its couplings to the others by the heat flux, and we gave that sum's delta function a Gaussian's standard deviation of 1.2 meV, which is four spacings of the lower half of the modes. The modes have Bose–Einstein statistics, and the structure is frozen at every temperature. Anharmonicity, the long free paths of sound waves, any electrons' heat and a film's interfaces are left out.", "known_error": "It usually reads low, and it failed its check on films. For about 55 bulk oxide glasses at room temperature, it gave a median 0.8 of the measured value, and 0.65 to 1.1 for eight in ten. About a quarter of those were measured as diffusivities, which we multiplied by our own heat capacities. For 19 oxide and nitride films the median was 0.8 too, but that range was 0.5 to 1.6, and it predicted the changes between one laboratory's films no better than assuming none. In–Zn and In–Ga–Zn oxides read 0.45 to 0.75, and no oxide of Hf or Zr could be checked. Other temperatures are nearly unchecked, and the cold values can be much lower still, as Si₃N₄'s was at 100 K.", "at_300_k_w_per_m_k": 1.05, "along_x_y_and_z_at_300_k_w_per_m_k": [1.04, 1.04, 1.06], "by_temperature_w_per_m_k": {"100 K": 0.482, "150 K": 0.701, "200 K": 0.86, "250 K": 0.971, "300 K": 1.05, "400 K": 1.14, "500 K": 1.2, "600 K": 1.23}}, "dielectric_response": {"method": "Perturbation theory in r²SCAN+rVV10 by our DFT code, on a shifted 2×2×2 mesh, with the ions' part from the harmonic modes at Γ. One soft mode can dominate that part in a cell.", "known_error": "These weren't themselves checked against measurements. In 356 oxide cells both constants were a median 2% above those of a method in VASP, whose static constant erred by about 25% against measured oxides. That one was 1.6 to 1.8 times too high for five of nine films with much La or Zr, and only 0.4 to 0.6 of the four highest measured constants, those of Nb₂O₅, SrTa₂O₆, LaLuO₃ and a bismuth borate.", "electronic_dielectric_constant": 4.86, "static_dielectric_constant": 23.5, "mean_born_charges_e": {"O": -2.58, "Ti": 4.68, "Zr": 5.22}}, "run_times": ["r²SCAN+rVV10 relaxation, perturbation theory with a field and Allen–Feldman sums in our DFT code (102 atoms): 574 s on 16 vCPUs (AMD EPYC)."]}